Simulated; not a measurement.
{"formula": "C6H8CoO4", "space_group": "P2/c", "property": "Bader charges", "method": {"name": "r²SCAN+rVV10, with Bader's analysis of the density", "program": "our DFT code", "known_error": "In our tests on over 100 crystals, our DFT code's and VASP's mean charges of an element differed by 0.01 e in the median, and by about 0.3 e at most, in perchlorates, where our DFT code's match a calculation with all the electrons."}, "notes": ["Sites are numbered by element in the order of the structure's list, and are given only where an element's atoms differ by 0.05 e or more.", "A Bader charge is not an oxidation state: in a salt it's usually smaller, and in an alloy it also counts how the atoms share the space.", "Our own script averages the atoms' charges, and gives any maximum of the density on a bond between two like atoms of a non-metal or metalloid to those atoms.", "The remaining notes are on the crystal's structure and ground state.", "Without a U, the gap in r²SCAN+rVV10 of a compound with moments on an open d shell can be several times too narrow.", "r²SCAN+rVV10 can choose the wrong magnetic order, or give one to a crystal that really has none."], "structure": {"cell": {"a": 15.863, "b": 4.744, "c": 9.131, "beta": 89.26}, "sites": [["Co", "4g", 0.2442, 0.0373, 0.2944], ["H", "4g", -0.0036, 0.2803, 0.6229], ["H", "4g", 0.0646, 0.2648, 0.4713], ["H", "4g", 0.0625, 0.2452, 0.1911], ["H", "4g", 0.1323, 0.2802, 0.0453], ["H", "4g", 0.3619, 0.446, 0.4059], ["H", "4g", 0.4228, 0.1429, 0.3844], ["H", "4g", 0.442, 0.4189, 0.1289], ["H", "4g", 0.5011, 0.2708, 0.6179], ["C", "4g", 0.0309, 0.4119, 0.544], ["C", "4g", 0.0942, 0.4041, 0.1229], ["C", "4g", 0.1549, 0.4391, 0.7182], ["C", "4g", 0.3359, 0.1269, 0.5603], ["C", "4g", 0.3979, 0.2887, 0.4674], ["C", "4g", 0.4686, 0.4277, 0.5513], ["O", "4g", 0.1451, 0.1766, 0.7354], ["O", "4g", 0.2154, 0.4337, 0.2791], ["O", "4g", 0.2726, 0.0092, 0.5022], ["O", "4g", 0.3465, 0.1099, 0.697]], "relaxed_in": "r²SCAN+rVV10", "starting_structure": "a measured one from the Crystallography Open Database"}, "values": {"mean_charges_e": {"Co": 1.39, "H": 0.03, "C": 0.56, "O": -1.26}, "charges_of_unlike_sites_e": {"H1": 0.02, "H2": 0.0, "H3": 0.05, "H4": 0.07, "H5": 0.07, "H6": 0.05, "H7": 0.01, "H8": 0.01, "C1": 0.03, "C2": -0.01, "C3": 1.66, "C4": 1.65, "C5": -0.02, "C6": 0.04}, "mean_basin_volumes_Å3": {"Co": 11.2, "H": 6.6, "C": 7.3, "O": 15.9}}, "ground_state": {"method": "r²SCAN+rVV10", "program": "our DFT code", "energy_above_hull_meV_per_atom": 112, "magnetic_order": "antiferromagnetic"}, "run_times": {"this_property": ["Our DFT code, r²SCAN+rVV10 single point with Bader charges (152 atoms, 28 k-points, spin-polarised): 4.6 min on 16 vCPUs (AMD EPYC)."]}}